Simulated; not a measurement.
{"formula": "Sr2MgAl3", "space_group": "R-3m", "property": "optical response and colour of a metal", "method": {"name": "r²SCAN", "program": "dft", "known_error": "In our tests on 21 metals, its reflectance near 633 nm missed the measured one by 4 percentage points in the median, but by 19 to 28 in copper, TiN and AuAl₂, and in an earlier test by 38 in VN."}, "notes": ["The spectrum is that of independent particles, without local fields or spin–orbit coupling. The free electrons' damping isn't calculated, but taken as 0.1 eV. The transitions between bands are smeared by 0.1 eV, and their lifetimes, which would smooth peaks and dips, are left out.", "A reflectance is a flat surface's at normal incidence, and the colour is that of its mirror reflection in daylight. They and ε are means over polarisations. The film is free-standing and has that mean ε, and the sunlight is AM1.5G. The sphere is far smaller than the wavelength, and a value for a range is a mean over photon energy. The dip is the lowest clear local minimum from 390 to 750 nm, and its place is only rough.", "The lowest plasmon is taken as the first energy at which ε₁ rises through zero with an ε₂ under 2, or under 5 if that zero is sharp. The strongest peak of energy loss can lie far higher. Over 8 eV ε₁ often grazes zero, so the plasmon can be many eV wide, and another zero could have counted. Its energy hasn't been tested against measurement."], "values": {"unscreened_plasma_energy_of_free_electrons_eV": 5.21, "least_unscreened_plasma_energy_over_polarisations_eV": 4.3, "polarisation_of_plasmon_and_onset": "across c", "lowest_plasmon_eV": 11.71, "interband_onset_eV": null, "reflectance_percent": {"450 nm": 58, "550 nm": 59, "633 nm": 64, "650 nm": 64}, "permittivity_at_633_nm": {"ε1": -8.1, "ε2": 16}, "dip_in_reflectance": {"wavelength_nm": 510, "reflectance_percent": 53}, "interband_ε2": {"0.5 eV": 40, "0.75 eV": 36, "1 eV": 36, "1.25 eV": 25, "1.5 eV": 19, "2 eV": 15, "3 eV": 8.9, "5 eV": 4.0}, "plasmonic_quality_−ε1/ε2_at_633_nm": 0.5, "colour_CIELAB": {"L*": 81, "a*": 4, "b*": 3, "C*": 5}, "sunlight_absorbed_by_an_opaque_piece_percent": 35, "daylight_through_a_10_nm_film_percent": 31, "width_of_hyperbolic_range_eV": 0.0, "absorption_of_a_small_sphere_in_water_um2_per_um3": {"400 to 700 nm": 22, "700 to 1350 nm": 4.7}, "mean_interband_ε2_from_800_to_2500_nm": 30}, "structure": {"cell": {"a": 5.99, "c": 14.544}, "sites": [["Sr", "6c", 0, 0, 0.3783], ["Mg", "3a", 0, 0, 0], ["Al", "9d", 0.5, 0, 0.5]], "relaxed_in": "r²SCAN", "starting_structure": "a calculated one from the Alexandria database"}, "ground_state": {"method": "r²SCAN", "program": "dft", "energy_above_hull_meV_per_atom": 29, "magnetic_order": "none"}, "notes_on_the_results": {"notes": ["The free electrons' plasma energy is 5.21 eV (5.6 across c and 4.3 along c). The plasmon is given for light polarised across c, where the crystal conducts best. With the transitions between bands, the lowest plasmon lies at 11.71 eV, where that polarisation's ε₁ rises through zero and ε₂, with the free electrons' part, is 0.19.", "For light polarised across c, the ε₂ of the transitions between bands is already over 1 at 0.3 eV, the lowest energy that is looked at, so no onset is given. A clear window, in which it stays under 1 just above the plasmon, is looked for only where the plasmon lies under 5 eV.", "At 633 nm, depending on the polarisation, it reflects 66% across c and 60% along c, a contrast of 5 points by the unrounded values.", "The absorption of a small sphere of it in water has no strong, clear peak between 0.5 and 5 eV, but rises to 131 μm² per μm³ by 5 eV. The sphere's plasmon needs ε₁ near −3.5 and a small ε₂.", "From 1.00 eV to 1.81 eV, ε₁ is negative for one polarisation and positive for another, and that is the widest of several such stretches. But to count as hyperbolic it has to be larger in size than ε₂ in both, and no such range is 0.05 eV wide. Within that stretch it comes nearest at 1.52 eV, where ε is −19 + 18i across c and 5.2 + 21i along c."]}, "run_times": {"this_property": ["r²SCAN single point with independent-particle optics (6 atoms, 432 k-points, 75 bands, k·p interpolation between the k-points): 45 s on 4 vCPUs (AMD EPYC)."]}}